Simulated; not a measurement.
{"formula": "RbKUS4", "space_group": "Cmcm", "property": "relaxed structure and formation energy", "method": {"name": "r²SCAN+rVV10", "program": "dft", "known_error": "On compounds of Pa to Cm in our tests, with or without rVV10, it missed over 50 measured formation enthalpies by 0.07 to 0.08 eV per atom and 147 volumes by 2.2% on average. Its competing phases and elements may have used any of our builds. Put on one zero, their energies agreed within 0.13 meV per atom in nine of ten, but about one magnetic run in fifty ended in another state."}, "notes": ["A learned potential took the relaxation's first steps, and DFT finished it. No distortion of lower symmetry was looked for, except any that an order of spins or orbitals brings, so the crystal may be unstable against one.", "The values with spin–orbit coupling rest on a further run, with no atom moved. All the others leave it out. With Pa to Cm we haven't tested the coupling's effect on the formation energy against measurement, and it can differ much between functionals and between programs.", "The hull is built from a list of measured and predicted phases of these elements, in the same method. Most of those were relaxed by a learned potential and then loosely by DFT, which in a few left the potential's cell as it was.", "In our tests the cohesive energies of Th to Cm missed by up to 1 eV per atom.", "A label such as S1 counts that element's sites, in the structure's order.", "The formation energy is relative to bcc Rb, bcc K, α-U and orthorhombic S₈.", "Our list of phases has no other structure of this formula, so none was compared.", "Uranium has no stable isotope, so this crystal is radioactive.", "Its two gaps alone don't show whether spin–orbit coupling has inverted the bands.", "With spin–orbit coupling a gap in r²SCAN+rVV10 is usually too narrow, unless the bands are inverted, so it needn't be nearer the real one than the gap without."], "caution": "Some of these results are doubtful; see the notes after them.", "structure": {"cell": {"a": 7.28, "b": 16.03, "c": 7.28}, "sites": [["Rb", "4c", 0, 0.1038, 0.25], ["K", "4c", 0, 0.3921, 0.25], ["U", "4c", 0, 0.7485, 0.25], ["S", "4c", 0, 0.5957, 0.25], ["S", "4c", 0, 0.9006, 0.25], ["S", "8d", 0.25, 0.25, 0]], "relaxed_in": "r²SCAN+rVV10", "before_relaxation": {"source": "a calculated one from the Alexandria database", "space_group": "Cmcm", "cell": {"a": 7.345, "b": 16.349, "c": 7.344}, "sites": [["Rb", "4c", 0, 0.1029, 0.25], ["K", "4c", 0, 0.3927, 0.25], ["U", "4c", 0, 0.7486, 0.25], ["S", "4c", 0, 0.598, 0.25], ["S", "4c", 0, 0.8986, 0.25], ["S", "8d", 0.25, 0.25, 0]]}}, "values": {"formation_energy_eV_per_atom": -1.466, "energy_above_hull_meV_per_atom": 55, "cohesive_energy_eV_per_atom": 4.33, "band_gap_eV": 0.64, "gap_is_direct": true, "least_direct_gap_eV": 0.64, "density_g_per_cm3": 3.84, "volume_Å3_per_atom": 30.34, "magnetic_order": "none", "formation_energy_with_spin_orbit_eV_per_atom": -1.487, "band_gap_with_spin_orbit_eV": 0.29, "least_direct_gap_with_spin_orbit_eV": 0.29, "dimensions_of_bonding": 3, "is_polar": false, "nearest_neighbours_Å": {"U–S": 2.44, "K–S": 3.26, "Rb–S": 3.26}, "neighbours": {"Rb": "9 S (1 at 3.26, 4 at 3.48 and 4 at 3.64 Å)", "K": "9 S at 3.26 to 3.65 Å", "U": "6 S (1 at 2.44, 1 at 2.45 and 4 at 2.57 Å) [US₆ octahedron]", "S1": "1 U at 2.45 Å, 3 K (1 at 3.26 and 2 at 3.65 Å) and 2 Rb at 3.64 Å", "S2": "1 U at 2.44 Å, 3 Rb (1 at 3.26 and 2 at 3.64 Å) and 2 K at 3.64 Å", "S3": "2 U at 2.57 Å (180° apart), 2 K at 3.44 Å and 2 Rb at 3.48 Å"}, "lowest_mixture_of_other_formulas": [{"formula": "RbUS3", "space_group": "Pm-3m", "share_of_atoms": 0.446, "formation_energy_eV_per_atom": -1.635, "structure_is_from": "Alexandria"}, {"formula": "K3US4", "space_group": "P2/c", "share_of_atoms": 0.381, "formation_energy_eV_per_atom": -1.636, "structure_is_from": "Alexandria"}, {"formula": "Rb2S5", "space_group": "P2_12_12_1", "share_of_atoms": 0.125, "formation_energy_eV_per_atom": -0.74, "structure_is_from": "the Materials Project"}, {"formula": "Rb3US4", "space_group": "P2/c", "share_of_atoms": 0.048, "formation_energy_eV_per_atom": -1.603, "structure_is_from": "Alexandria"}], "energy_above_that_mixture_meV_per_atom": 55}, "notes_on_the_results": {"notes": ["With a gap as narrow as this crystal's, r²SCAN+rVV10 can put the wrong valley lowest, as it does in Ge.", "Through its 6 S, U shares corners with 4 U (U–S–U 180°). That count leaves out Rb and K.", "No moments survive from a start with parallel spins.", "The band gap is direct, at Γ. The valence bands are as high at the zone-boundary point k = (0, 1, 0), to within 0.01 eV. Here k is in the reciprocal axes of the conventional cell.", "At its size, the gap in r²SCAN+rVV10 is typically 20 to 40% too narrow, by our tests, and can be under half the real one."]}, "run_times": {"relaxation_and_ground_state": ["The learned potential PET-OMat, first guess at the structure, which DFT may not use (14 atoms): 12 s on 4 vCPUs (AMD EPYC).", "r²SCAN+rVV10 single point, 3 runs (14 atoms): from 22 s (90 k-points) to 44 s (36 k-points, spin-polarised) on 4 vCPUs (Intel Xeon), summing to 95 s.", "r²SCAN+rVV10 single point (14 atoms, 128 k-points): 8 s on 16 vCPUs (AMD EPYC).", "r²SCAN+rVV10 relaxation (14 atoms, 48 k-points, 6 steps): 50 s on 16 vCPUs (AMD EPYC).", "r²SCAN+rVV10 single point with band energies, 2 runs (14 atoms, 75 k-points): 9 s (bands at 8 k-points) and 11 s (bands at 58 k-points) on 16 vCPUs.", "r²SCAN+rVV10+SOC single point with band energies, 2 runs (14 atoms, 36 k-points): 14 s (with a search for the band edges over many further k-points) and 25 s (bands at 10 k-points) on 16 vCPUs.", "Together these used 38 vCPU-minutes."]}}